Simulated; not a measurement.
{"formula": "SrBi2Nb2O9", "space_group": "Cmc2_1", "property": "the electronic and static permittivities, Born charges and optical vibrations at Γ", "method": {"name": "the dielectric response, starting from the crystal as relaxed in PBE0", "program": "our DFT code", "run_in": "PBE0", "by_quantity": ["birefringence: PBE0, of the electrons alone, at long wavelengths; in size", "refractive index: PBE0, of the electrons alone, at long wavelengths"], "in_general": "Perturbation theory gives the electronic permittivity and, except in most magnets, the Born charges. Where it can't take the ground state's functional, another stands in. Harmonic vibrations give the ions' part. Against measurements, r²SCAN's electronic permittivity was typically 5% off (HSE06's 2%), at worst 31% high or 66% low, and the top frequency 3%. Across 120 crystals, r²SCAN's static permittivity was typically 4% off below 20, and 21% above. Our DFT code gives the electrons' response and force constants. A repeat uses VASP. Our own scripts take slopes where runs give only forces or Berry phases, impose symmetry and sum rules, find the modes, and apply Gonze and Lee's formulas.", "caveats": ["Our DFT code calculated the response to a field and the vibrations at Γ by perturbation theory in PBE0, for the relaxed crystal. The force constants come from a coarser k-mesh than usual, and are corrected by the change that r²SCAN shows between the two. The field's k-mesh was a little too coarse. So the response is corrected by two thirds of the change that r²SCAN shows from that mesh to a converged one, since HSE06's electronic permittivity changed by about that share in our tests.", "Those differ slightly, which adds to the error of any difference between the runs, and can by itself fail a check."]}, "values": {"electronic_permittivity": 4.94, "static_permittivity": 85.9, "refractive_index": 2.222, "birefringence": 0.023, "lowest_optical_vibration_at_Γ_in_cm⁻¹": 42, "highest_vibration_at_Γ_without_the_longitudinal_shift_in_cm⁻¹": 906, "highest_vibration_at_Γ_with_the_longitudinal_shift_in_cm⁻¹": 906}, "structure": {"cell": {"a": 25.065, "b": 5.564, "c": 5.603}, "sites": [["Sr", "4a", 0, 0.2509, 0], ["Bi", "8b", 0.1999, 0.2179, 0.094], ["Nb", "8b", 0.0826, 0.25, 0.499], ["O", "4a", 0, 0.2955, 0.4628], ["O", "8b", 0.067, 0.0162, 0.7344], ["O", "8b", 0.0835, 0.4812, 0.2034], ["O", "8b", 0.1551, 0.184, 0.461], ["O", "8b", 0.251, 0.474, 0.2897]], "relaxed_in": "PBE0", "starting_structure": "a calculated one from the Materials Project"}, "notes_on_the_results": {"notes": ["Our DFT code calculated the response to a field and the vibrations at Γ by perturbation theory in PBE0, for the relaxed crystal. The force constants come from a coarser k-mesh than usual, and are corrected by the change that r²SCAN shows between the two. The field's k-mesh was a little too coarse. So the response is corrected by two thirds of the change that r²SCAN shows from that mesh to a converged one, since HSE06's electronic permittivity changed by about that share in our tests. Uncorrected, its mean is 4.93.", "Electronic permittivity ε∞, with the ions held: 4.96 along a, 4.98 along b and 4.88 along c, with a mean of 4.94. Well below the gap and above the vibrations, the mean gives a refractive index of 2.222, and the birefringence is 0.023.", "Born charges in e, as means over directions, with their range over an element's sites: Sr +2.54, Bi +4.46, Nb +7.45, O −3.10 to −2.76.", "Static permittivity, with the ions free and the cell held: 171 along a, 45.1 along b and 41.5 along c, with a mean of 85.9. Of the 80.9 that the ions add to the mean, 47.7 comes from the vibration at 42 cm⁻¹ (kinetic energy 52% Bi and 33% O). The polar vibrations' mean frequency, weighted by what each adds and taken over inverse squares, is 51 cm⁻¹.", "Optical vibrations at Γ, without the longitudinal shift, run from 42 to 906 cm⁻¹, and number 81. The lowest one's kinetic energy is 52% Bi and 33% O, and the highest one's 99% O. With the field that a long polar wave brings, the highest frequency in any direction is 906 cm⁻¹."]}, "run_times": {"this_calculation": ["Our DFT code, PBE0 DFPT Γ-point phonons with their ground state (28 atoms, 15 k-points): 1.9 h on 32 vCPUs (Intel Xeon).", "Our DFT code, r²SCAN DFPT Γ-point phonons with their ground state, 2 runs (28 atoms): 2.0 min (15 k-points) and 2.3 min (48 k-points) on 16 vCPUs (Intel Xeon).", "Our DFT code, PBE0 single point (28 atoms, 20 k-points): 58 s on 16 vCPUs (Intel Xeon).", "Our DFT code, PBE0 DFPT permittivity and Born charges with their ground state (28 atoms, 20 k-points): 6.8 min on 32 vCPUs (AMD EPYC).", "Our DFT code, r²SCAN DFPT permittivity and Born charges with their ground state (28 atoms, 20 k-points): 1.7 min on 16 vCPUs (AMD EPYC).", "Our DFT code, r²SCAN DFPT permittivity and Born charges with their ground state (28 atoms, 48 k-points, further k-points of its own for the field's response): 48 s on 16 vCPUs (Intel Xeon).", "Together these used 66 vCPU-hours."]}}